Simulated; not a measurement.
{"formula": "SrGeO3", "space_group": "R-3", "property": "effective masses", "method": {"name": "r²SCAN without spin–orbit coupling or phonons, as the bare bands' conductivity masses, averaged over each edge's carriers at 300 K", "program": "The DFT code and BoltzTraP2 26.3.1", "known_error": "We have no test on bands as narrow as its holes', whose masses depend strongly on the functional, and whose real carriers often hop as small polarons, while in our tests the electrons' masses of 12 semiconductors were 8% off HSE06's."}, "notes": ["A carrier's mass is the harmonic mean over directions.", "The distance to the next band is the least at one k-point, among the states within 0.1 eV of the edge.", "Coordinates of k are in the reciprocal axes of the conventional cell.", "The remaining notes are on the crystal's structure and ground state.", "The gap in r²SCAN is typically 20 to 30% too narrow, by our tests."], "caution": "The crystal's structure or ground state is in some doubt; see the notes after the results.", "structure": {"cell": {"a": 5.238, "c": 16.113}, "sites": [["Sr", "6c", 0, 0, 0.1305], ["Ge", "6c", 0, 0, 0.3384], ["O", "18f", 0.0065, 0.4141, 0.9316]], "relaxed_in": "r²SCAN", "starting_structure": "a calculated one from the Open Quantum Materials Database"}, "values": {"electron_mass_mₑ": 0.4, "electron_masses_by_direction_mₑ": {"in the ab plane": 0.36, "along c": 0.51}, "electron_density_of_states_mass_mₑ": 0.4, "effective_density_of_conduction_states_at_300_K_per_cm3": 6.3e+18, "conduction_bottom_at": "Γ", "distance_to_the_next_conduction_band_eV": 2.48, "hole_mass_mₑ": 3.0, "hole_masses_by_direction_mₑ": {"in the ab plane": 2.4, "along c": 6.9}, "hole_density_of_states_mass_mₑ": 12, "effective_density_of_valence_states_at_300_K_per_cm3": 1.1e+21, "valence_top_at": "near k = (0.25, −0.17, 0.95)", "distance_to_the_next_valence_band_eV": 0.02}, "ground_state": {"method": "r²SCAN", "program": "dft", "energy_above_hull_meV_per_atom": 167, "magnetic_order": "none"}, "notes_on_the_results": {"notes": ["The remaining notes are on the crystal's structure and ground state.", "The crystal lies 167 meV per atom above another structure of this formula, a measured one (COD 1530475) in space group P-1."]}, "run_times": {"this_property": ["r²SCAN single point with band energies, 2 runs (10 atoms, 81 k-points): 7 s (bands at 1 k-point) and 17 s (bands at 78 k-points) on 4 vCPUs (Intel Xeon).", "r²SCAN single point with band energies, 4 runs (10 atoms, 81 k-points): from 6 s (bands at 320 k-points) to 11 s (bands at 297 k-points) on 16 vCPUs, summing to 34 s.", "BoltzTraP2, band interpolation and Boltzmann transport (10 atoms, 5 bands, 597 irreducible k-points): 8 s on 4 vCPUs (AMD EPYC).", "Together these used 11 vCPU-minutes."]}}